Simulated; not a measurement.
{"formula": "Pd5As", "space_group": "C2/m", "property": "optical response and colour of a metal", "method": {"name": "r²SCAN", "program": "dft", "known_error": "In our tests on 21 metals, its reflectance near 633 nm missed the measured one by 4 percentage points in the median, but by 19 to 28 in copper, TiN and AuAl₂, and in an earlier test by 38 in VN."}, "notes": ["The spectrum is that of independent particles, without local fields or spin–orbit coupling. The free electrons' damping isn't calculated, but taken as 0.1 eV. The transitions between bands are smeared by 0.1 eV, and their lifetimes, which would smooth peaks and dips, are left out.", "A reflectance is a flat surface's at normal incidence, and the colour is that of its mirror reflection in daylight. They and ε are means over polarisations. The film is free-standing and has that mean ε, and the sunlight is AM1.5G. The sphere is far smaller than the wavelength, and a value for a range is a mean over photon energy.", "The lowest plasmon is taken as the first energy at which ε₁ rises through zero with an ε₂ under 2, or under 5 if that zero is sharp.", "The remaining notes are on the crystal's structure and ground state.", "A measured crystal that otherwise matches it is reported with a distortion to a lower symmetry, which the calculated one lacks."], "structure": {"cell": {"a": 5.557, "b": 7.755, "c": 8.516, "beta": 98.82}, "sites": [["Pd", "4g", 0, 0.1832, 0], ["Pd", "4i", 0.2567, 0, 0.5065], ["Pd", "4i", 0.3572, 0, 0.8522], ["Pd", "8j", 0.0372, 0.239, 0.6742], ["As", "4i", 0.2274, 0, 0.2137]], "relaxed_in": "r²SCAN", "starting_structure": "a measured one from the Crystallography Open Database"}, "values": {"unscreened_plasma_energy_of_free_electrons_eV": 3.55, "least_unscreened_plasma_energy_over_polarisations_eV": 3.38, "polarisation_of_plasmon_and_onset": "none, as they are those of the mean ε", "lowest_plasmon_eV": null, "interband_onset_eV": null, "reflectance_percent": {"450 nm": 55, "550 nm": 61, "633 nm": 63, "650 nm": 63}, "permittivity_at_633_nm": {"ε1": -8.1, "ε2": 21}, "interband_ε2": {"0.5 eV": 97, "0.75 eV": 71, "1 eV": 52, "1.25 eV": 39, "1.5 eV": 32, "2 eV": 20, "3 eV": 11, "5 eV": 6.3}, "plasmonic_quality_−ε1/ε2_at_633_nm": 0.39, "colour_CIELAB": {"L*": 82, "a*": 0, "b*": 5, "C*": 5}, "sunlight_absorbed_by_an_opaque_piece_percent": 35, "daylight_through_a_10_nm_film_percent": 24, "width_of_hyperbolic_range_eV": 0.0, "absorption_of_a_small_sphere_in_water_um2_per_um3": {"400 to 700 nm": 18, "700 to 1350 nm": 4.0}, "mean_interband_ε2_from_800_to_2500_nm": 55}, "ground_state": {"method": "r²SCAN", "program": "dft", "energy_above_hull_meV_per_atom": 0, "magnetic_order": "none"}, "notes_on_the_results": {"notes": ["The free electrons' plasma energy is 3.55 eV (3.7 at 37° from a, 3.5 along b and 3.4 at 45° from c). The mean ε₁ first rises through zero at 7.43 eV, but with an ε₂ of 3.6 that is too damped to count as a plasmon. With such a loss a zero counts only if its width is under a fifth of its energy, and this one's width is more than that energy. The mean ε has no plasmon up to 24 eV.", "The mean ε₂ of the transitions between bands is already over 1 at 0.3 eV, the lowest energy that is looked at, so no onset is given.", "At 633 nm, depending on the polarisation, the reflectance runs from 61 to 64%, a contrast of 3 points.", "The absorption of a small sphere of it in water has no strong, clear peak between 0.5 and 5 eV, but rises to 76 μm² per μm³ by 5 eV. The sphere's plasmon needs ε₁ near −3.5 and a small ε₂.", "From 6.40 eV to 7.56 eV, ε₁ is negative for one polarisation and positive for another. But to count as hyperbolic it has to be larger in size than ε₂ in both, and no such range is 0.05 eV wide. Within that stretch it comes nearest at 6.60 eV, where ε is −0.76 + 4.5i at 21° from a and 0.19 + 4.2i at 12° from c.", "The remaining notes are on the crystal's structure and ground state.", "The crystal's relaxation began in space group C2 with 12 atoms in the primitive cell, and ended within 0.03 Å of the higher symmetry of space group C2/m."]}, "run_times": {"this_property": ["r²SCAN single point with independent-particle optics (12 atoms, 336 k-points, 106 empty bands): 12 min on 16 vCPUs (AMD EPYC)."]}}